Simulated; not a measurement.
{"material": "amorphous Al₈₀Mg₁₄Ta₆ oxide", "nominal_atomic_percent": {"Al": 32.13, "Mg": 5.62, "O": 59.84, "Ta": 2.41}, "how_its_cells_were_made": "The learned potential PET-MAD-S 1.6 cooled 6 melts of about 100 atoms (starting temperature 3200 to 3500 K) at 71 to 78 K/ps, with its pressure corrected to DFT's, to 45% of their starting temperature, and then to 300 K in a few ps. VASP, in r²SCAN+rVV10 without spin, then relaxed each glass's atoms and volume at 0 K. Springs kept the hot anions from pairing. So fast a quench leaves more disorder than a real glass has, and the composition may really crystallise or unmix.", "cell": "Number 6 of 6. One cell's values scatter about the glass's.", "atoms_in_the_cell": {"Al": 32, "Mg": 6, "O": 59, "Ta": 2}, "structure": {"method": "A learned potential's quench, last relaxed in r²SCAN+rVV10 by our DFT code.", "cubic_cell_side_angstrom": 10.42, "positions_angstrom": {"Al": [[0.03, 0.53, 2.77], [5.51, 5.61, 7.73], [6.92, 5.96, 4.13], [3.58, 6.12, 10.17], [2.69, 5.67, 7.25], [5.17, 3.54, 6.19], [9.85, 9.25, 8.29], [6.79, 8.21, 6.3], [1.01, 4.92, 4.74], [4.62, 8.65, 0.16], [7.35, 0.22, 2.04], [8.0, 4.01, 8.27], [0.93, 10.27, 6.22], [6.98, 7.82, 1.56], [1.34, 2.01, 4.57], [0.43, 1.61, 9.72], [9.92, 8.63, 0.94], [8.38, 1.3, 7.05], [8.32, 2.78, 0.7], [9.4, 7.26, 3.52], [1.13, 4.39, 9.72], [5.2, 1.06, 8.26], [9.18, 6.44, 9.57], [1.99, 2.58, 1.53], [8.86, 10.27, 4.84], [5.8, 9.62, 4.28], [3.43, 8.25, 5.22], [0.55, 3.11, 6.91], [2.91, 8.77, 7.94], [6.91, 7.91, 9.03], [3.7, 1.06, 0.49], [4.48, 1.89, 3.59]], "Mg": [[3.49, 0.91, 6.05], [0.93, 5.73, 1.59], [5.44, 3.74, 10.38], [2.3, 8.72, 1.98], [7.71, 0.05, 9.67], [8.83, 5.55, 6.02]], "O": [[0.39, 0.44, 4.53], [9.54, 10.34, 6.65], [7.21, 9.7, 5.38], [2.48, 9.63, 5.67], [0.63, 9.79, 1.62], [9.69, 0.37, 9.19], [9.99, 2.47, 0.5], [3.15, 7.81, 3.53], [8.12, 8.66, 7.99], [2.59, 6.85, 1.15], [0.98, 2.01, 2.79], [1.15, 9.27, 7.78], [8.17, 1.63, 5.32], [2.35, 5.47, 8.97], [5.18, 8.32, 5.35], [6.26, 1.48, 2.95], [6.56, 4.26, 7.22], [7.45, 3.71, 9.88], [1.35, 4.83, 6.52], [10.3, 7.28, 2.01], [8.25, 9.19, 1.1], [7.44, 1.27, 0.65], [3.04, 2.36, 4.59], [2.0, 1.43, 0.12], [4.97, 5.35, 9.33], [5.57, 3.12, 4.53], [1.43, 1.57, 6.5], [4.83, 1.82, 9.83], [2.2, 5.21, 3.45], [4.67, 2.14, 7.0], [10.04, 8.04, 9.67], [3.6, 7.85, 9.37], [6.39, 9.26, 2.67], [4.02, 10.17, 7.9], [10.25, 5.36, 10.35], [0.92, 3.02, 8.65], [10.11, 6.03, 4.57], [7.61, 6.92, 10.3], [7.76, 6.79, 2.82], [5.21, 7.38, 1.27], [9.48, 8.79, 4.2], [4.29, 4.9, 1.26], [4.54, 0.34, 4.43], [1.83, 4.13, 0.86], [0.25, 3.33, 5.04], [3.67, 9.82, 0.98], [8.71, 0.73, 3.09], [5.22, 5.84, 3.81], [3.69, 2.08, 1.96], [6.1, 9.22, 9.85], [7.53, 6.87, 5.49], [6.03, 7.27, 7.67], [8.81, 5.59, 8.03], [8.06, 3.45, 2.29], [6.99, 0.98, 8.05], [7.7, 4.46, 4.69], [4.22, 5.0, 6.65], [2.94, 7.35, 6.75], [9.12, 2.9, 7.42]], "Ta": [[3.79, 6.06, 2.65], [7.45, 2.71, 3.89]]}}, "density": {"method": "The volume that VASP's r²SCAN+rVV10 gave after the learned potential's quench.", "known_error": "It was 4% from the measured density (root mean square) in 45 oxide glasses and dense films.", "g_per_cm3": 3.4}, "thermal_conductivity": {"method": "Calculated by the harmonic theory of Allen and Feldman, in r²SCAN+rVV10 without spin, by our plane-wave PAW DFT code. That relaxed the cell's atoms again at its volume, to 0.003 eV/Å, and found its force constants by perturbation theory, at 500 eV and Γ. They were interpolated to 4×4×4 wavevectors, with the long-ranged forces of the Born charges. A mode's diffusivity sums its couplings to the others by the heat flux, and we gave that sum's delta function a Gaussian's standard deviation of 1.5 meV, which is four spacings of the lower half of the modes. The modes have Bose–Einstein statistics, and the structure is frozen at every temperature. Anharmonicity, the long free paths of sound waves, any electrons' heat and a film's interfaces are left out.", "known_error": "It usually reads low, and it failed its check on films. For about 55 bulk oxide glasses at room temperature, it gave a median 0.8 of the measured value, and 0.65 to 1.1 for eight in ten. About a quarter of those were measured as diffusivities, which we multiplied by our own heat capacities. For 19 oxide and nitride films the median was 0.8 too, but that range was 0.5 to 1.6, and it predicted the changes between one laboratory's films no better than assuming none. In–Zn and In–Ga–Zn oxides read 0.45 to 0.75, and no oxide of Hf or Zr could be checked. Other temperatures are nearly unchecked, and the cold values can be much lower still, as Si₃N₄'s was at 100 K.", "at_300_k_w_per_m_k": 1.35, "along_x_y_and_z_at_300_k_w_per_m_k": [1.37, 1.28, 1.4], "by_temperature_w_per_m_k": {"100 K": 0.536, "150 K": 0.841, "200 K": 1.07, "250 K": 1.23, "300 K": 1.35, "400 K": 1.5, "500 K": 1.59, "600 K": 1.64}}, "dielectric_response": {"method": "Perturbation theory in r²SCAN+rVV10 by our DFT code, on a shifted 2×2×2 mesh, with the ions' part from the harmonic modes at Γ. One soft mode can dominate that part in a cell.", "known_error": "These weren't themselves checked against measurements. In 356 oxide cells both constants were a median 2% above those of a method in VASP, whose static constant erred by about 25% against measured oxides. That one was 1.6 to 1.8 times too high for five of nine films with much La or Zr, and only 0.4 to 0.6 of the four highest measured constants, those of Nb₂O₅, SrTa₂O₆, LaLuO₃ and a bismuth borate.", "electronic_dielectric_constant": 2.84, "static_dielectric_constant": 9.47, "mean_born_charges_e": {"Al": 2.72, "Mg": 2.06, "O": -1.85, "Ta": 4.87}}, "run_times": ["r²SCAN+rVV10 relaxation, perturbation theory with a field and Allen–Feldman sums in our DFT code (99 atoms): 387 s on 16 vCPUs (AMD EPYC)."]}